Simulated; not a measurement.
{"property": "core-level binding energies and their shifts (XPS)", "surface": "hydroxylated monoclinic HfO₂(-111), with 2.3 terminal OH and 2.3 bridging OH per nm²", "species": "SiH3Cl (chlorosilane), adsorbed whole. Its Cl is bonded to 1 Hf of the surface; its Si is bonded to 1 O of the surface; 1 of its H is bonded to 1 Hf of the surface.", "structure_from": "r²SCAN+rVV10 in our DFT code relaxed it, after a search with a learned potential. It's the lowest structure found in which the adsorbate stays whole, but the search also met a lower product of a reaction. In that functional it lies at -1.48 eV from the clean slab and the free adsorbate.", "series": ["Core levels after adsorption of the chlorosilanes on hydroxylated monoclinic HfO₂(-111), with 2.3 terminal OH and 2.3 bridging OH per nm², changing the number of Cl", "Core levels after adsorption of SiH3Cl on hydroxylated crystalline oxides, changing the oxide", "Core levels after adsorption of SiH3Cl on the metals, nitrides and oxides that meet in selective deposition, changing the surface", "Core levels after adsorption of SiH3Cl on monoclinic HfO₂(-111), changing how the surface is ended"], "slab": "The slab was cut from the bulk crystal, with 3 trilayers, of which the lowest is held. Water was split on it, at places that were sought with the learned potential PET-MAD and ranked in r²SCAN+rVV10. Its back has the same ending, which is held too. Here its cell has 15 H, 78 O, 36 Hf, Si and Cl in all, on 1.31 nm², which makes 0.76 of the added species per nm². A terminal OH can lean over to bridge two Hf at almost no change of energy, so an adsorbate can move it. On the like face of ZrO₂ every OH is bridging.", "definition": "A binding energy is the energy that takes one electron out of that atom's core shell, with the other electrons relaxed and the nuclei held, as in the main line of an X-ray photoelectron spectrum (XPS). It counts from the clean face's vacuum level, with the substrate's own lines held where they are on the clean face, as spectra are aligned in practice. A measured spectrum counts from the sample's Fermi level, and so lies several eV lower, so it's the distances between the lines here, the substrate's included, that compare with one. A shift is this line less the other, so that a positive one is a higher binding energy. Its initial-state part is the change in the depth of the shell's Kohn–Sham level without a hole, and its final-state part is the rest, which is negative where the hole is better screened. Satellites, multiplets and vibrations are left out.", "method": "Plane-wave PAW DFT in VASP 6.6.1, in r²SCAN, HSE06 and PBEsol, all on that one structure, with a cutoff of 450 eV, real-space projectors, Gaussian smearing of 0.05 eV, the Γ point, and the Coulomb kernel cut off across the vacuum. The PAW files are H, O, Hf_sv_GW, Si_GW and Cl_GW. Each energy is the difference of two self-consistent total energies, with and without the hole (ΔSCF). The hole is spherical and has no spin, and the rest of the core is frozen. The runs have no spin. The electron leaves the slab. Our own classical correction turns the thin slab, with a hole in every cell, into a thick solid with one hole. It treats the hole as a charge in a layered dielectric (after Komsa and Pasquarello, Phys. Rev. Lett. 110, 095505, 2013), whose permittivity is the slab's own answer to a field in r²SCAN. With a hole the bands' fillings are held, with few or no empty bands, so VASP's warnings of too few bands and of their order are expected. The energy is minimised until a step gains under 3 meV, or for at most 16 steps (twice, if those still gain over 30), in PBEsol from the ground state's orbitals, and then in each other functional from the last one's. That aims at the state which grows out of the ground state, though where the hole pulls an empty level down, electrons can drift into it. Charges are Bader's, from critic2, and count the hole's own. They're only a rough guide to a shift, since a hole makes its atom's basin swell, and the border between two atoms of one element moves easily. So a species' gain of Bader electrons overstates what the hole draws from the slab, most of all where its atom is bonded to the surface. A bond here is a distance within about 0.4 Å of the sum of two covalent radii.", "scale": "The calculation gives only differences, so each functional is made to match one measured line of each element, which no shift depends on: Si 2p3/2 at 107.1 eV in SiH4 gas (our estimate from the 107.3 eV that Ozaki et al., 2016 give for Si 2p, which we take for the doublet's centre); Cl 2p3/2 at 207.39 eV in HCl gas (as given by Beach, 1985); Hf 4f7/2 at 14.2 eV from the Fermi level in hafnium (as given by the X-Ray Data Booklet), with HSE06 made to match r²SCAN on HfCl4 gas instead; O 1s at 539.9 eV in H2O gas (as given by Ozaki et al., 2016). ", "known_errors": "Our lab check was on OH, water and small molecules on oxides, half of them on TiO₂. r²SCAN missed 14 measured shifts between two lines of one element in one sample by 0.30 eV on average, or 11% of their mean size (HSE06 by 0.31 eV and PBEsol by 0.29 eV), and by 1.1 at most, and had the right sign in 14 of the 14 of 0.2 eV or more. It missed 4 distances between lines of unlike elements by 0.34 eV on average, or 0.16% (HSE06 by 0.26 eV and PBEsol by 0.53 eV), and by 0.5 at most. That met our own marks. It had no case like this one, with such a species on this sort of substrate, so these values' errors may be larger. A transition metal's own line in a compound is less sure: r²SCAN missed 6 measured shifts of Ti, Cr, Fe and Co between gases by 0.45 eV on average, or 18% (HSE06 by 0.30 eV). The scale of Hf is set in a metallic crystal, and carries over to other materials less well. On such scales r²SCAN's binding energies of gases were off from measurements by -0.1 to +0.1 eV for Sn, -1.2 to -0.3 eV for Ti, -1.1 to -0.3 eV for Cr, +0.3 to +0.4 eV for Fe and +0.2 to +0.9 eV for Co (at most 0.3%), and no other element was tested. A distance between such a line and another element's has that error too, and shifts between like compounds should be surer. On the molecules by which we chose the PAW files, r²SCAN's shifts differed on average from those of all-electron PySCF, whose whole core relaxes, by 0.18 eV for Si (7%; 6 molecules; 0.11 eV in the final-state part alone), 0.09 eV for Cl (3%; 7 molecules; 0.03 eV in the final-state part alone), 0.04 eV for Hf (2%; 3 molecules; 0.25 eV in the final-state part alone) and 0.03 eV for O (2%; 8 molecules; 0.05 eV in the final-state part alone). In tests on a few insulators and semiconductors, a line moved by 0.03 eV on average and 0.16 at most with the holes twice as far apart, at the same coverage (21 holes, in PBEsol); by 0.03 eV on average and 0.10 at most with a thicker slab (9 holes, in PBEsol); by 0.01 eV on average and 0.08 at most with a finer k-mesh (15 holes, in PBEsol); by 0.03 eV on average and 0.13 at most with a cutoff of 600 eV and exact projectors (9 holes, in r²SCAN). Between our thin slabs of one compound, the distance of the substrate's own lines from each other varies by up to about 0.4 eV (0.7 in SrTiO₃). No shift of a surface species from a free molecule was checked against measurements, and such a one also has the error of the face's vacuum level. The lines are for this coverage, and include the field of the species in the other cells. In three PBEsol tests outside metals, a quarter of the coverage moved a line by 0.14 to 0.37 eV, or 14 to 27% of the species' change to the vacuum level. A line also depends on its structure: bonds 0.02 Å shorter moved one molecule's Hf 4f by 0.22 eV.", "doubts_on_the_structure": ["It counts as whole, but has 1 Si–Cl bond stretched by over 18%, and so has gone part of the way to a reaction."], "substrate": {"about": "Its own lines are of a hole on one atom near the clean slab's middle, which is only 5 Å under its outermost atoms, moved by their initial-state shifts to the mean of that element's atoms there.", "binding_energy_eV": {"Hf 4f7/2": {"r²SCAN": 21.33, "HSE06": 21.31, "PBEsol": 20.97}, "O 1s": {"r²SCAN": 535.2, "HSE06": 535.2, "PBEsol": 535.35}}, "standard_deviation_of_those_atoms'_levels_in_r²SCAN_eV": {"Hf": 0.05, "O": 0.21}, "electronic_permittivity_in_the_slab's_middle_in_r²SCAN": 4.4, "change_of_the_vacuum_level_from_the_clean_face's_in_r²SCAN_eV": 0.2}, "lines": [{"line": "Si 2p3/2", "atom": "Si1", "which_is": "Si in SiH3Cl, bonded to 3 H, and to O of the surface", "atoms_like_it_with_itself": 1, "bond_lengths_ang": {"H": [1.46, 1.48, 1.55], "surface O": [1.69]}, "height_over_the_clean_face's_outermost_heavy_atom_ang": 0.6, "binding_energy_eV": {"r²SCAN": 106.24, "HSE06": 106.33, "PBEsol": 106.12}, "shifts": [{"from": "free SiH3Cl's Si bonded to 3 H and Cl", "eV": {"r²SCAN": -1.81, "HSE06": -1.74, "PBEsol": -1.87}, "initial-state_part_in_r²SCAN_eV": -0.25, "final-state_part_in_r²SCAN_eV": -1.56}], "in_r²SCAN": {"bader_charge_without_and_with_the_hole_e": [2.76, 2.15], "species'_gain_of_bader_electrons_with_the_hole": 0.35, "correction_for_the_hole's_images_already_included_eV": 2.55}}, {"line": "Cl 2p3/2", "atom": "Cl2", "which_is": "Cl in SiH3Cl, bonded to Hf of the surface", "atoms_like_it_with_itself": 1, "bond_lengths_ang": {"surface Hf": [2.55]}, "height_over_the_clean_face's_outermost_heavy_atom_ang": 0.9, "binding_energy_eV": {"r²SCAN": 203.39, "HSE06": 203.38, "PBEsol": 203.43}, "shifts": [{"from": "free SiH3Cl's Cl bonded to Si", "eV": {"r²SCAN": -2.87, "HSE06": -2.85, "PBEsol": -2.85}, "initial-state_part_in_r²SCAN_eV": -1.01, "final-state_part_in_r²SCAN_eV": -1.86}], "in_r²SCAN": {"bader_charge_without_and_with_the_hole_e": [-0.7, 0.03], "species'_gain_of_bader_electrons_with_the_hole": 0.22, "correction_for_the_hole's_images_already_included_eV": 2.57}}, {"line": "Hf 4f7/2", "atom": "Hf3", "which_is": "surface Hf bonded to 6 O, and to Cl of the species", "atoms_like_it_with_itself": 1, "bond_lengths_ang": {"O": [1.99, 2.1, 2.13, 2.15, 2.18, 2.4], "species Cl": [2.55]}, "height_over_the_clean_face's_outermost_heavy_atom_ang": -1.5, "binding_energy_eV": {"r²SCAN": 21.54, "HSE06": 21.53, "PBEsol": 21.17}, "shifts": [{"from": "the substrate's own line", "eV": {"r²SCAN": 0.21, "HSE06": 0.22, "PBEsol": 0.2}, "initial-state_part_in_r²SCAN_eV": 0.12, "final-state_part_in_r²SCAN_eV": 0.09}], "in_r²SCAN": {"bader_charge_without_and_with_the_hole_e": [2.63, 2.75], "correction_for_the_hole's_images_already_included_eV": 2.33}}, {"line": "O 1s", "atom": "O4", "which_is": "surface O bonded to 3 Hf, and to Si of the species", "atoms_like_it_with_itself": 1, "bond_lengths_ang": {"Hf": [2.24, 2.4, 2.49], "species Si": [1.69]}, "height_over_the_clean_face's_outermost_heavy_atom_ang": -1.0, "binding_energy_eV": {"r²SCAN": 536.28, "HSE06": 536.26, "PBEsol": 536.32}, "shifts": [{"from": "the substrate's own line", "eV": {"r²SCAN": 1.07, "HSE06": 1.07, "PBEsol": 0.98}, "initial-state_part_in_r²SCAN_eV": 0.64, "final-state_part_in_r²SCAN_eV": 0.43}], "in_r²SCAN": {"bader_charge_without_and_with_the_hole_e": [-1.52, -0.91], "correction_for_the_hole's_images_already_included_eV": 2.4}}, {"line": "Hf 4f7/2", "atom": "Hf5", "which_is": "surface Hf bonded to 6 O and H", "atoms_like_it_with_itself": 1, "bond_lengths_ang": {"O": [2.0, 2.05, 2.1, 2.11, 2.23, 2.24], "H": [2.16]}, "height_over_the_clean_face's_outermost_heavy_atom_ang": -1.9, "binding_energy_eV": {"r²SCAN": 21.39, "HSE06": 21.37, "PBEsol": 21.02}, "shifts": [{"from": "the substrate's own line", "eV": {"r²SCAN": 0.06, "HSE06": 0.06, "PBEsol": 0.05}, "initial-state_part_in_r²SCAN_eV": -0.01, "final-state_part_in_r²SCAN_eV": 0.07}], "in_r²SCAN": {"bader_charge_without_and_with_the_hole_e": [2.6, 2.73], "correction_for_the_hole's_images_already_included_eV": 2.28}}], "agreement_of_the_functionals": {"shifts_whose_sign_they_agree_on": 4, "shifts_whose_sign_they_disagree_on": 0, "other_shifts_within_0.1_eV_of_zero_in_one_or_more": 1, "their_mean_span": "0.06 eV, or 5% of the shifts' mean size"}, "clean_face's_top_atoms'_binding_energies_in_r²SCAN_eV": ["O bonded to H and Hf, 0.0 Å deep: 535.96", "Hf bonded to 7 O, 1.9 Å deep: 21.28", "Hf bonded to 7 O, 2.2 Å deep: 21.59", "O bonded to H and 2 Hf, 0.6 Å deep: 536.22", "O bonded to 3 Hf, 1.3 Å deep: 534.75", "O bonded to 3 Hf, 1.2 Å deep: 535.15", "Hf bonded to 6 O, 1.9 Å deep: 21.52", "O bonded to 4 Hf, 2.8 Å deep: 535.51", "O bonded to 3 Hf, 2.0 Å deep: 534.75", "O bonded to 3 Hf, 1.7 Å deep: 535.11", "O bonded to 3 Hf, 3.2 Å deep: 535.19"], "structure": {"about": "In Å, with z along the outward normal. The atoms with lines are numbered, and the rest of the species and the slab's nearest atoms follow.", "cell_ang": [[11.87, 0.0, 0.0], [-4.945, 11.033, 0.0], [0.0, 0.0, 23.0]], "atoms": ["Si1 0.00 0.00 0.00", "Cl2 -0.32 2.56 0.30", "Hf3 0.45 2.61 -2.13", "O4 -0.41 0.44 -1.58", "Hf5 -0.05 -1.58 -2.48", "H -1.07 -0.10 1.01", "H 0.13 -1.51 -0.33", "H 1.33 0.24 0.55", "H -2.55 0.72 0.21", "O 1.68 4.12 -2.57", "O -0.03 -1.69 -4.48", "O 1.03 -3.33 -2.60", "O 1.34 1.49 -3.66", "O -1.33 -3.10 -1.77", "O 1.94 -0.93 -2.33", "O -1.35 2.44 -3.27", "O 2.22 1.76 -1.27", "O -0.65 4.48 -1.85", "O -2.08 -0.97 -3.17", "Hf -2.67 0.95 -2.47", "O -3.06 0.48 -0.57", "H 2.71 2.47 -0.77", "O 2.73 -3.37 -0.61", "Hf 3.03 -2.74 -2.52", "Hf -0.24 -4.93 -2.28", "H -3.68 -1.21 -0.78", "Hf 3.13 0.69 -2.82", "Hf -3.11 -3.00 -2.81", "Hf 0.58 5.97 -2.55", "Hf -1.81 -0.87 -5.31", "Hf -2.45 4.37 -2.81", "O 0.31 3.10 -5.65"]}, "run_times": ["the ground state of a slab in VASP, in PBEsol and then r²SCAN and then HSE06, with its answer to a field (131 atoms): 3,233 s on 16 vCPUs (AMD EPYC).", "a core hole of a slab in VASP, in PBEsol and then r²SCAN and then HSE06, 5 runs (131 atoms): 1,741 to 2,620 s each on 16 vCPUs (AMD EPYC, Intel Xeon)."]}